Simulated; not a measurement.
{"formula": "CaCuAl", "space_group": "P-62m", "property": "orbital make-up of the electronic states", "method": {"name": "r²SCAN, with Löwdin's projections of the states", "program": "our DFT code", "known_error": "In our tests on 61 crystals, our DFT code and VASP agreed within 0.05 eV on a centre and 1 point on a share nine times in ten, but another choice of orbitals often changes a share by 10 to 60% of itself, and typically moves a centre by 0.1 eV, or by 0.3 for an early metal's d and 0.7 for a metal's p."}, "notes": ["Our DFT code projects the states on free atoms' orbitals, made orthogonal by Löwdin's method, and our own script averages over energy, so counts and shares are approximate.", "A shell's centre is the mean energy of the middle 80% of its filled states, over all its element's atoms, and its marks are the means around their 10% and 90% points. Its count includes its share of the bonds, so a formally empty shell has one too.", "Energies are from the Fermi level, and states are counted down to −12 eV, or −17 for Al 3p. A shell may have gaps between its marks, so its centre is a mean and needn't be a level. Weight in a distant band can pull a mark far out, and the centre too.", "Densities of states are of both spins, and are converged to about 5%, except beside narrow peaks and in dips. Those at the Fermi level are averaged over about 0.1 eV, so beside a steep edge they take in its tail.", "The rest of the states lies in shells that aren't named, such as most elements' outer s, or in no orbital, as between the atoms. Most metals' empty p shells aren't projected on, so their neighbours' counts and shares take in part of that weight.", "The empty d shell of Ca is projected on for the shares, and not for the counts.", "The d shell of Ca is wide enough to take in part of the neighbours' states, so its weight at the Fermi level can be too high."], "caution": "The crystal's structure or ground state is in some doubt; see the notes after the results.", "values": {"filled_shells": {"Cu 3d": {"electrons_per_atom": 9.8, "centre_eV": -3.21, "lower_mark_eV": -3.7, "upper_mark_eV": -2.8}, "Al 3p": {"electrons_per_atom": 2.8, "centre_eV": -2.36, "lower_mark_eV": -5.5, "upper_mark_eV": -0.4}}, "states_at_the_fermi_level_per_eV_per_atom": 0.47, "mean_states_per_eV_per_atom_in_ranges_from_the_fermi_level": {"−1.5 to 0 eV": 0.45, "−0.3 to 0 eV": 0.4, "0 to 0.3 eV": 0.57, "0 to 1.5 eV": 0.44}, "shares_at_the_fermi_level_percent": {"Al 3p": 35, "Ca 3d": 35, "Cu 3d": 6, "the rest": 23}, "states_at_the_fermi_level_per_eV_per_atom_of_its_element": {"Ca 3d": 0.5, "Cu 3d": 0.081, "Al 3p": 0.5}}, "structure": {"cell": {"a": 7.018, "c": 4.168}, "sites": [["Ca", "3f", 0.4156, 0, 0], ["Cu", "1a", 0, 0, 0], ["Cu", "2d", "1/3", "2/3", 0.5], ["Al", "3g", 0.7705, 0, 0.5]], "relaxed_in": "r²SCAN", "starting_structure": "a calculated one from the Alexandria database"}, "ground_state": {"method": "r²SCAN", "program": "our DFT code", "energy_above_hull_meV_per_atom": 47, "magnetic_order": "none"}, "notes_on_the_results": {"notes": ["Within 1.5 eV of the Fermi level the density of states, per eV and atom and averaged over about 0.1 eV, is highest (0.62) at −0.45 eV. It stays above half of that from −1.53 to +1.13 eV, which reaches beyond those 1.5 eV. Within 1.5 eV of the Fermi level it is lowest (0.31) at +1.15 eV.", "The remaining notes are on the crystal's structure and ground state.", "Another structure of this formula, one built by analogy with a form of CaAuAl, in space group Pnma, lies 42 meV per atom below the crystal."]}, "run_times": {"this_property": ["Our DFT code, r²SCAN single point with density of states, 2 runs (9 atoms, 324 k-points, 1,936-point k-mesh for the density of states): 19 to 29 s each on 16 vCPUs.", "Of these, the runs added for the analysis of the shells (methods run: r²SCAN) used 5.1 vCPU-minutes.", "Of these, the runs added for the analysis of the Fermi level (methods run: r²SCAN) used 7.7 vCPU-minutes.", "A calculation may also rest on runs that weren't added for it."]}}